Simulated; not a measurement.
{"material": "PdSi on AlGaAs₂(001)", "family": "semiconductors under one contact", "design": {"semiconductor": "AlGaAs2", "face": "(001)", "contact": "PdSi"}, "name": "PdSi on AlGaAs₂(001)", "semiconductor": "AlGaAs2", "semiconductor_face": "(001)", "contact": "PdSi", "contact_structure": "MnP type", "contact_space_group": "Pnma", "spin": "none, so any magnetic order is left out", "terminating_element": null, "segregated_element": null, "method": "Periodic cells of alternating semiconductor and contact, each with two interfaces and its own orientation of the contact, which takes the strain. The learned potential PET-MAD chose each cell's endings and arrangement. Our DFT code then relaxed all but the semiconductor's middle in r²SCAN (PAW, 480 eV). A barrier joins r²SCAN's Fermi level to the bulk's HSE06 band edges through the electrostatic potential in that middle, with spin–orbit coupling in the valence edge. It and the interface energy are means of the cell's two interfaces. The interface energy is against the bulk semiconductor and the strained contact, whose strain energy is the learned potential's, at the chemical potentials given, which are in the middle of any range that is left free, and against the pure element for any added atoms. That with no reservoir has each cell at the potentials that favour it least, of those that the two crystals allow with the difference between the two mixed elements held as given. A relaxation has settled once its forces are under 0.12 eV/Å and the next step promises under 0.03 eV, or once they are under 0.35 eV/Å and two steps have gained under 0.03 eV.", "check_against_measurements": {"summary": "The calculated electron barriers were compared with 84 published values, for cleanly laid metals and a few silicides on 16 semiconductors, and their difference between two semiconductors under one contact was 0.42 eV off (root mean square), or 0.38 eV without two partly finished cases. Diamond, SiC, GaN and ZnO were then set aside, as their barriers had been 0.6 to 1.2 eV off in separate checks of changing the contact, and on the other eleven it was 0.30 eV off, against 0.58 eV for predicting none, with barriers that were 0.16 eV too low on average, and nearly 0.4 eV on ZnS, ZnTe and CdTe. The difference between two contacts on one III–V crystal was worse than predicting none, and so was that between two nitrides or other such compounds on Si or Ge. On Ge, counting a later comparison, six of the seven contacts that were calculated under 0.35 eV measure 0.49 to 0.60. The ordered alloys, InAs, GaSb, AlSb, AlP, BP, BAs, BeTe, CdSe, the polar faces of CdS, compound contacts on any of these but Si and Ge, hole barriers, interface energies and the effect of changing the face are unchecked.", "properties": {"electron barrier": {"bar": "missed, with an error in a change of 0.42 eV, against a bar of 0.40 and 1.50 for predicting no change, once two partly finished cases are counted", "least_change_taken_as_resolved": "0.45 eV"}}, "failed": {"a barrier's change between two contacts on one III–V crystal": "an error in a change of 0.22 eV, against a bar of 0.40 and 0.17 for predicting no change", "a barrier's change between two nitrides or other such compounds on Si or Ge": "an error in a change of 0.36 eV, against a bar of 0.40 and 0.26 for predicting no change"}}, "notes": ["arsenic's chemical potential is against its layers as r²SCAN relaxed them, which lie much further apart than in grey arsenic", "every interface is clean and at 0 K; the search lets the outer 3 to 4 Å of each crystal mix, which for a reactive metal can take up most or all of the contact, as that may be only 11 Å thick", "the search is short and can miss the lowest arrangement, and the barriers have no image lowering or band bending", "the k-mesh is shifted to leave out the zone's centre, so states at a band's very edge aren't sampled; a negative barrier means that the Fermi level lies in the band, and its size is rough", "VASP supplied the band edges' small steps from the k-mesh to the true extrema, and the spin–orbit shift", "the two mixed elements' chemical potentials differ as the energies of formation of AlAs and GaAs do, or as nearly as the contact allows", "AlGaAs₂ is an ordered crystal, which stands for the alloy with equal parts", "a parent compound's calculated gap is 0.2 to 0.4 eV too narrow, so this crystal's is probably narrower than the real alloy's"], "caution": "Some of these results are doubtful; see the notes after them.", "electron_barrier_eV": 1.03, "hole_barrier_eV": 0.71, "hse06_band_gap_eV": 1.74, "interface_energy_J_per_m2": 0.88, "interface_energy_with_no_reservoir_J_per_m2": 1.5, "values_are": "means over the cells", "cells_without_a_result": 0, "barrier_standard_error_eV": 0.07, "barrier_standard_error_is": "from the 0.14 eV by which such a contact's cells usually scatter", "chemical_potentials_against_the_elements_eV": {"Al": -0.79, "Ga": -0.45, "As": -0.45, "Pd": -0.51, "Si": -0.51}, "cells": [{"contact_face": "(001)", "contact_strains_percent": [1.7, -1.3], "area_angstrom2": 96.7, "formula": "Al24As42Ga23Pd61Si50", "electron_barrier_eV": 1.05, "hole_barrier_eV": 0.69, "interface_energy_J_per_m2": 0.93, "rough_electron_barriers_at_the_semiconductors_upper_and_lower_faces_from_the_field_in_its_middle_eV": [1.17, 0.93], "k_mesh": [6, 2, 1], "largest_force_eV_per_angstrom": 0.074, "relaxation_settled": true, "thickest_mixed_layer_angstrom": 0.4, "contact_atoms": 111, "contact_atoms_over_3.6_angstrom_from_the_semiconductors": 77, "structure_from_the_learned_potential": {"lattice_angstrom": [[4.015, 4.015, 0.0], [-12.044, 12.044, 0.0], [-0.655, 0.854, 38.272]], "species": ["Pd", "Pd", "Pd", "Pd", "Pd", "Si", "Si", "Si", "Si", "Si", "Si", "Si", "Si", "Si", "Si", "Pd", "Pd", "Pd", "Pd", "Pd", "Pd", "Pd", "Pd", "Pd", "Pd", "Al", "Al", "Al", "Al", "Al", "Al", "As", "As", "As", "As", "As", "As", "Ga", "Ga", "Ga", "Ga", "Ga", "Ga", "As", "As", "As", "As", "As", "As", "Al", "Al", "Al", "Al", "Al", "Al", "As", "As", "As", "As", "As", "As", "Ga", "Ga", "Ga", "Ga", "Ga", "Ga", "As", "As", "As", "As", "As", "As", "Al", "Al", "Al", "Al", "Al", "Al", "As", "As", "As", "As", "As", "As", "Ga", "Ga", "Ga", "Ga", "Ga", "Ga", "As", "As", "As", "As", "As", "As", "Al", "Al", "Al", "Al", "Al", "Al", "As", "As", "As", "As", "As", "As", "Ga", "Ga", "Ga", "Ga", "Pd", "Ga", "Pd", "Pd", "Pd", "Pd", "Pd", "Pd", "Pd", "Pd", "Pd", "Pd", "Si", "Si", "Si", "Si", "Si", "Si", "Si", "Si", "Si", "Si", "Pd", "Pd", "Pd", "Pd", "Pd", "Pd", "Pd", "Pd", "Pd", "Pd", "Si", "Si", "Si", "Si", "Si", "Si", "Si", "Si", "Si", "Si", "Pd", "Pd", "Pd", "Pd", "Pd", "Pd", "Pd", "Pd", "Pd", "Pd", "Si", "Si", "Si", "Si", "Si", "Si", "Si", "Si", "Si", "Si", "Pd", "Pd", "Pd", "Pd", "Pd", "Pd", "Pd", "Pd", "Pd", "Pd", "Si", "Si", "Si", "Si", "Si", "Si", "Si", "Si", "Si", "Si", "Pd", "Pd", "Pd", "Pd", "Pd"], "cartesian_positions_angstrom": [[-9.562, 11.452, -14.248], [-4.824, 6.729, -14.228], [-2.377, 4.261, -14.19], [-7.155, 9.089, -14.244], [0.025, 1.869, -14.064], [-7.126, 11.542, -13.441], [0.11, 4.38, -13.36], [-4.694, 9.179, -13.422], [-2.348, 6.745, -13.38], [-9.484, 13.944, -13.312], [-2.104, 9.445, -12.599], [-6.834, 14.102, -12.594], [0.287, 7.04, -12.486], [-4.395, 11.864, -12.56], [2.927, 4.661, -12.269], [-8.428, 10.211, -11.903], [-3.714, 5.464, -11.914], [-6.04, 7.858, -11.875], [-10.635, 12.418, -11.838], [-1.352, 3.208, -11.774], [-6.317, 12.143, -11.243], [-1.662, 7.544, -11.201], [-4.06, 9.93, -11.203], [0.826, 5.016, -11.117], [-8.744, 14.644, -11.116], [0.864, 2.416, -10.53], [-6.305, 9.68, -10.152], [-1.913, 5.185, -10.114], [-5.861, 6.166, -9.979], [-10.177, 10.559, -9.987], [-1.911, 2.469, -9.472], [-8.156, 14.12, -8.628], [-3.866, 5.974, -8.607], [-4.038, 10.008, -8.6], [-0.092, 5.959, -8.552], [-8.13, 10.077, -8.592], [0.086, 1.999, -8.263], [-7.998, 12.113, -7.173], [-4.059, 12.041, -7.158], [-3.996, 8.011, -7.15], [-4.063, 4.036, -7.105], [-7.992, 15.967, -7.038], [0.028, 4.043, -6.976], [-6.027, 12.049, -5.694], [-9.98, 12.036, -5.668], [-2.031, 8.026, -5.674], [-6.031, 8.022, -5.732], [2.047, 4.024, -5.617], [-2.044, 4.016, -5.662], [-6.022, 10.037, -4.256], [-10.037, 10.037, -4.256], [-2.007, 6.022, -4.256], [-6.022, 6.022, -4.256], [2.007, 2.007, -4.256], [-2.007, 2.007, -4.256], [-4.015, 10.037, -2.844], [-8.029, 10.037, -2.844], [0.0, 6.022, -2.844], [-4.015, 6.022, -2.844], [-8.029, 14.051, -2.844], [0.0, 2.007, -2.844], [-8.029, 8.029, -1.422], [-8.029, 12.044, -1.422], [-4.015, 4.015, -1.422], [-4.015, 8.029, -1.422], [0.0, 0.0, -1.422], [0.0, 4.015, -1.422], [-6.022, 12.044, 0.0], [-10.037, 12.044, 0.0], [-2.007, 8.029, 0.0], [-6.022, 8.029, 0.0], [2.007, 4.015, 0.0], [-2.007, 4.015, 0.0], [-6.022, 10.037, 1.411], [-10.037, 10.037, 1.411], [-2.007, 6.022, 1.411], [-6.022, 6.022, 1.411], [2.007, 2.007, 1.411], [-2.007, 2.007, 1.411], [-4.015, 10.037, 2.822], [-8.029, 10.037, 2.822], [0.0, 6.022, 2.822], [-4.015, 6.022, 2.822], [-8.029, 14.051, 2.822], [0.0, 2.007, 2.822], [-8.029, 8.029, 4.245], [-8.029, 12.044, 4.245], [-4.015, 4.015, 4.245], [-4.015, 8.029, 4.245], [0.0, 0.0, 4.245], [0.0, 4.015, 4.245], [-6.026, 12.042, 5.686], [-10.024, 11.986, 5.698], [-2.001, 8.026, 5.614], [-6.025, 8.074, 5.707], [1.995, 3.994, 5.645], [-2.007, 4.016, 5.693], [-9.962, 14.032, 7.044], [1.967, 5.979, 7.061], [-2.043, 10.003, 7.008], [-1.964, 6.076, 7.056], [-6.03, 13.994, 7.17], [-6.025, 10.095, 7.173], [0.019, 1.986, 8.307], [-4.021, 6.043, 8.335], [-3.955, 10.152, 8.578], [-8.034, 9.916, 8.643], [-8.057, 14.086, 8.581], [0.005, 6.061, 8.64], [-0.701, 3.9, 9.665], [-4.833, 7.983, 9.567], [-3.191, 4.195, 9.699], [-8.514, 11.99, 9.872], [-7.347, 8.052, 10.017], [-0.064, 0.767, 10.404], [-8.265, 14.419, 11.134], [1.372, 4.716, 11.211], [-3.425, 9.55, 11.17], [-0.924, 7.082, 11.202], [-5.8, 12.006, 11.239], [-7.835, 10.1, 11.852], [-10.103, 12.319, 11.852], [-0.63, 2.808, 11.961], [-5.318, 7.551, 11.956], [-2.957, 5.191, 11.988], [1.795, 2.717, 12.429], [-5.441, 9.96, 12.4], [-2.918, 7.597, 12.479], [-7.722, 12.479, 12.554], [-0.573, 5.182, 12.595], [-7.526, 15.072, 13.352], [-2.706, 10.238, 13.359], [-0.305, 7.859, 13.38], [-5.066, 12.74, 13.382], [2.085, 5.449, 13.417], [0.614, 1.464, 14.178], [-6.65, 8.756, 14.17], [-9.043, 11.172, 14.211], [-4.224, 6.342, 14.242], [-1.84, 3.908, 14.284], [-7.024, 13.166, 14.872], [2.575, 3.511, 14.846], [0.161, 5.928, 14.896], [-2.21, 8.328, 14.864], [-4.64, 10.757, 14.82], [-7.128, 10.657, 15.622], [-9.54, 13.072, 15.65], [0.102, 3.39, 15.644], [-2.331, 5.837, 15.679], [-4.731, 8.262, 15.616], [-9.75, 10.466, 16.498], [-0.137, 0.806, 16.479], [-2.535, 3.204, 16.537], [-4.927, 5.615, 16.505], [-7.344, 8.03, 16.461], [-5.823, 11.965, 17.215], [-8.245, 14.383, 17.238], [1.392, 4.722, 17.248], [-1.009, 7.134, 17.265], [-3.414, 9.548, 17.214], [-7.828, 9.946, 17.942], [-10.271, 12.384, 17.972], [-0.61, 2.709, 17.986], [-3.015, 5.119, 18.005], [-5.431, 7.545, 17.95], [-7.744, 12.459, 18.685], [1.89, 2.826, 18.737], [-0.514, 5.215, 18.744], [-2.93, 7.639, 18.711], [-5.326, 10.051, 18.68], [-5.135, 12.652, 19.541], [-7.561, 15.084, 19.574], [2.078, 5.419, 19.587], [-0.306, 7.816, 19.6], [-2.718, 10.234, 19.546], [-9.051, 11.142, 20.274], [0.558, 1.528, 20.343], [-1.81, 3.893, 20.358], [-4.239, 6.325, 20.308], [-6.645, 8.734, 20.274], [-7.054, 13.151, 21.012], [2.576, 3.524, 21.07], [0.185, 5.907, 21.093], [-2.23, 8.328, 21.038], [-4.635, 10.728, 21.009], [-7.13, 10.657, 21.736], [-9.553, 13.05, 21.761], [0.093, 3.422, 21.875], [-2.327, 5.828, 21.8], [-4.739, 8.238, 21.759], [-9.738, 10.425, 22.589], [-0.137, 0.828, 22.69], [-2.523, 3.18, 22.704], [-4.933, 5.635, 22.638], [-7.357, 8.033, 22.581], [-5.827, 11.967, 23.37], [-8.248, 14.352, 23.38], [1.412, 4.701, 23.506], [-1.056, 7.163, 23.431], [-3.416, 9.526, 23.378]]}, "structure_relaxed_in_r2scan": {"lattice_angstrom": [[4.015, 4.015, 0.0], [-12.044, 12.044, 0.0], [-0.645, 0.84, 38.204]], "species": ["Pd", "Pd", "Pd", "Pd", "Pd", "Si", "Si", "Si", "Si", "Si", "Si", "Si", "Si", "Si", "Si", "Pd", "Pd", "Pd", "Pd", "Pd", "Pd", "Pd", "Pd", "Pd", "Pd", "Al", "Al", "Al", "Al", "Al", "Al", "As", "As", "As", "As", "As", "As", "Ga", "Ga", "Ga", "Ga", "Ga", "Ga", "As", "As", "As", "As", "As", "As", "Al", "Al", "Al", "Al", "Al", "Al", "As", "As", "As", "As", "As", "As", "Ga", "Ga", "Ga", "Ga", "Ga", "Ga", "As", "As", "As", "As", "As", "As", "Al", "Al", "Al", "Al", "Al", "Al", "As", "As", "As", "As", "As", "As", "Ga", "Ga", "Ga", "Ga", "Ga", "Ga", "As", "As", "As", "As", "As", "As", "Al", "Al", "Al", "Al", "Al", "Al", "As", "As", "As", "As", "As", "As", "Ga", "Ga", "Ga", "Ga", "Pd", "Ga", "Pd", "Pd", "Pd", "Pd", "Pd", "Pd", "Pd", "Pd", "Pd", "Pd", "Si", "Si", "Si", "Si", "Si", "Si", "Si", "Si", "Si", "Si", "Pd", "Pd", "Pd", "Pd", "Pd", "Pd", "Pd", "Pd", "Pd", "Pd", "Si", "Si", "Si", "Si", "Si", "Si", "Si", "Si", "Si", "Si", "Pd", "Pd", "Pd", "Pd", "Pd", "Pd", "Pd", "Pd", "Pd", "Pd", "Si", "Si", "Si", "Si", "Si", "Si", "Si", "Si", "Si", "Si", "Pd", "Pd", "Pd", "Pd", "Pd", "Pd", "Pd", "Pd", "Pd", "Pd", "Si", "Si", "Si", "Si", "Si", "Si", "Si", "Si", "Si", "Si", "Pd", "Pd", "Pd", "Pd", "Pd"], "cartesian_positions_angstrom": [[-9.565, 11.483, -14.241], [-4.819, 6.757, -14.214], [-2.391, 4.288, -14.174], [-7.159, 9.114, -14.231], [0.022, 1.871, -14.017], [-7.141, 11.551, -13.466], [0.065, 4.371, -13.355], [-4.708, 9.174, -13.422], [-2.343, 6.758, -13.405], [-9.499, 13.936, -13.316], [-2.075, 9.491, -12.58], [-6.836, 14.115, -12.589], [0.28, 7.024, -12.484], [-4.418, 11.884, -12.562], [2.964, 4.662, -12.206], [-8.458, 10.239, -11.891], [-3.71, 5.5, -11.92], [-6.059, 7.913, -11.834], [-10.591, 12.407, -11.793], [-1.386, 3.226, -11.731], [-6.341, 12.146, -11.248], [-1.669, 7.577, -11.206], [-4.053, 9.937, -11.214], [0.83, 4.97, -11.125], [-8.72, 14.616, -11.119], [0.868, 2.43, -10.54], [-6.248, 9.684, -10.061], [-1.912, 5.221, -10.146], [-5.889, 6.266, -9.957], [-10.182, 10.59, -9.963], [-1.929, 2.396, -9.477], [-8.145, 14.1, -8.604], [-3.883, 5.95, -8.617], [-4.046, 10.0, -8.566], [-0.117, 5.96, -8.533], [-8.131, 10.082, -8.569], [0.074, 1.995, -8.273], [-7.995, 12.112, -7.161], [-4.06, 12.044, -7.144], [-3.983, 7.99, -7.154], [-4.063, 4.023, -7.109], [-7.982, 15.959, -7.048], [0.024, 4.041, -6.982], [-6.028, 12.045, -5.682], [-9.978, 12.036, -5.664], [-2.026, 8.022, -5.67], [-6.024, 8.019, -5.73], [2.05, 4.022, -5.627], [-2.046, 4.017, -5.666], [-6.022, 10.037, -4.256], [-10.037, 10.037, -4.256], [-2.007, 6.022, -4.256], [-6.022, 6.022, -4.256], [2.007, 2.007, -4.256], [-2.007, 2.007, -4.256], [-4.015, 10.037, -2.844], [-8.029, 10.037, -2.844], [0.0, 6.022, -2.844], [-4.015, 6.022, -2.844], [-8.029, 14.051, -2.844], [0.0, 2.007, -2.844], [-8.029, 8.029, -1.422], [-8.029, 12.044, -1.422], [-4.015, 4.015, -1.422], [-4.015, 8.029, -1.422], [0.0, 0.0, -1.422], [0.0, 4.015, -1.422], [-6.022, 12.044, 0.0], [-10.037, 12.044, 0.0], [-2.007, 8.029, 0.0], [-6.022, 8.029, 0.0], [2.007, 4.015, 0.0], [-2.007, 4.015, 0.0], [-6.022, 10.037, 1.411], [-10.037, 10.037, 1.411], [-2.007, 6.022, 1.411], [-6.022, 6.022, 1.411], [2.007, 2.007, 1.411], [-2.007, 2.007, 1.411], [-4.015, 10.037, 2.822], [-8.029, 10.037, 2.822], [0.0, 6.022, 2.822], [-4.015, 6.022, 2.822], [-8.029, 14.051, 2.822], [0.0, 2.007, 2.822], [-8.029, 8.029, 4.245], [-8.029, 12.044, 4.245], [-4.015, 4.015, 4.245], [-4.015, 8.029, 4.245], [0.0, 0.0, 4.245], [0.0, 4.015, 4.245], [-6.023, 12.037, 5.693], [-10.021, 11.983, 5.681], [-2.003, 8.023, 5.615], [-6.031, 8.08, 5.706], [1.99, 4.013, 5.644], [-2.003, 4.018, 5.684], [-9.976, 14.035, 7.022], [1.948, 5.997, 7.093], [-2.052, 10.005, 7.013], [-1.952, 6.069, 7.076], [-6.03, 13.999, 7.18], [-6.044, 10.094, 7.211], [0.026, 1.936, 8.295], [-4.026, 6.023, 8.309], [-3.954, 10.128, 8.576], [-8.063, 9.962, 8.691], [-8.071, 14.119, 8.541], [-0.006, 6.087, 8.668], [-0.674, 3.88, 9.597], [-4.753, 7.943, 9.583], [-3.132, 4.226, 9.725], [-8.634, 12.077, 9.807], [-7.322, 8.039, 10.013], [-0.117, 0.739, 10.397], [-8.228, 14.376, 11.141], [1.369, 4.72, 11.192], [-3.408, 9.566, 11.21], [-0.938, 7.129, 11.238], [-5.767, 12.001, 11.297], [-7.836, 10.086, 11.822], [-10.118, 12.304, 11.826], [-0.666, 2.832, 11.94], [-5.306, 7.522, 11.939], [-2.961, 5.206, 12.037], [1.773, 2.711, 12.4], [-5.434, 9.936, 12.416], [-2.92, 7.595, 12.518], [-7.725, 12.458, 12.56], [-0.576, 5.18, 12.582], [-7.512, 15.074, 13.355], [-2.672, 10.234, 13.391], [-0.28, 7.879, 13.434], [-5.058, 12.749, 13.429], [2.086, 5.464, 13.407], [0.61, 1.471, 14.174], [-6.64, 8.728, 14.164], [-9.049, 11.169, 14.201], [-4.249, 6.361, 14.278], [-1.828, 3.9, 14.298], [-7.05, 13.182, 14.864], [2.581, 3.508, 14.802], [0.162, 5.927, 14.885], [-2.215, 8.322, 14.869], [-4.621, 10.731, 14.82], [-7.117, 10.664, 15.602], [-9.53, 13.09, 15.631], [0.121, 3.4, 15.633], [-2.318, 5.84, 15.67], [-4.719, 8.288, 15.639], [-9.757, 10.461, 16.487], [-0.149, 0.798, 16.469], [-2.544, 3.188, 16.535], [-4.928, 5.598, 16.53], [-7.356, 8.017, 16.47], [-5.825, 11.981, 17.202], [-8.243, 14.4, 17.236], [1.408, 4.725, 17.233], [-1.0, 7.142, 17.27], [-3.385, 9.55, 17.231], [-7.821, 9.959, 17.916], [-10.265, 12.389, 17.947], [-0.602, 2.716, 17.972], [-3.0, 5.112, 17.997], [-5.423, 7.553, 17.94], [-7.756, 12.454, 18.651], [1.875, 2.812, 18.71], [-0.518, 5.199, 18.714], [-2.936, 7.616, 18.689], [-5.334, 10.048, 18.644], [-5.119, 12.67, 19.518], [-7.548, 15.098, 19.567], [2.095, 5.433, 19.568], [-0.29, 7.826, 19.598], [-2.703, 10.253, 19.544], [-9.058, 11.143, 20.238], [0.558, 1.518, 20.331], [-1.814, 3.892, 20.341], [-4.238, 6.317, 20.288], [-6.65, 8.737, 20.245], [-7.049, 13.139, 20.98], [2.557, 3.526, 21.032], [0.191, 5.894, 21.056], [-2.24, 8.324, 21.012], [-4.649, 10.732, 20.963], [-7.121, 10.674, 21.685], [-9.528, 13.058, 21.712], [0.099, 3.433, 21.841], [-2.311, 5.84, 21.753], [-4.724, 8.26, 21.706], [-9.743, 10.428, 22.544], [-0.161, 0.812, 22.661], [-2.524, 3.17, 22.681], [-4.949, 5.622, 22.607], [-7.363, 8.028, 22.534], [-5.793, 11.949, 23.336], [-8.254, 14.375, 23.334], [1.406, 4.702, 23.484], [-1.029, 7.136, 23.382], [-3.43, 9.565, 23.343]]}}, {"contact_face": "(001)", "contact_strains_percent": [5.0, -4.4], "area_angstrom2": 96.7, "formula": "Al23As42Ga23Pd60Si50", "electron_barrier_eV": 0.9, "hole_barrier_eV": 0.84, "interface_energy_J_per_m2": 0.87, "rough_electron_barriers_at_the_semiconductors_upper_and_lower_faces_from_the_field_in_its_middle_eV": [1.01, 0.79], "k_mesh": [4, 4, 1], "largest_force_eV_per_angstrom": 0.078, "relaxation_settled": true, "thickest_mixed_layer_angstrom": 0.0, "contact_atoms": 110, "contact_atoms_over_3.6_angstrom_from_the_semiconductors": 82, "structure_from_the_learned_potential": {"lattice_angstrom": [[4.015, 8.029, 0.0], [-8.029, 8.029, 0.0], [-1.892, 0.089, 37.748]], "species": ["Pd", "Pd", "Pd", "Pd", "Pd", "Si", "Si", "Si", "Si", "Si", "Si", "Si", "Si", "Si", "Si", "Pd", "Pd", "Pd", "Pd", "Pd", "Pd", "Pd", "Pd", "Pd", "Pd", "Al", "Al", "Al", "Al", "Al", "As", "As", "As", "As", "As", "As", "Ga", "Ga", "Ga", "Ga", "Ga", "Ga", "As", "As", "As", "As", "As", "As", "Al", "Al", "Al", "Al", "Al", "Al", "As", "As", "As", "As", "As", "As", "Ga", "Ga", "Ga", "Ga", "Ga", "Ga", "As", "As", "As", "As", "As", "As", "Al", "Al", "Al", "Al", "Al", "Al", "As", "As", "As", "As", "As", "As", "Ga", "Ga", "Ga", "Ga", "Ga", "Ga", "As", "As", "As", "As", "As", "As", "Al", "Al", "Al", "Al", "Al", "Al", "As", "As", "As", "As", "As", "As", "Ga", "Ga", "Ga", "Ga", "Ga", "Pd", "Pd", "Pd", "Pd", "Pd", "Pd", "Pd", "Pd", "Pd", "Pd", "Si", "Si", "Si", "Si", "Si", "Si", "Si", "Si", "Si", "Si", "Pd", "Pd", "Pd", "Pd", "Pd", "Pd", "Pd", "Pd", "Pd", "Pd", "Si", "Si", "Si", "Si", "Si", "Si", "Si", "Si", "Si", "Si", "Pd", "Pd", "Pd", "Pd", "Pd", "Pd", "Pd", "Pd", "Pd", "Pd", "Si", "Si", "Si", "Si", "Si", "Si", "Si", "Si", "Si", "Si", "Pd", "Pd", "Pd", "Pd", "Pd", "Pd", "Pd", "Pd", "Pd", "Pd", "Si", "Si", "Si", "Si", "Si", "Si", "Si", "Si", "Si", "Si", "Pd", "Pd", "Pd", "Pd", "Pd"], "cartesian_positions_angstrom": [[0.68, 4.746, -13.875], [-0.105, 7.832, -13.879], [-0.893, 11.091, -13.878], [-5.692, 6.192, -13.848], [-6.514, 9.598, -13.858], [-4.36, 8.363, -13.085], [-5.134, 11.67, -13.064], [2.146, 6.867, -13.037], [1.341, 10.085, -12.876], [-3.523, 5.173, -12.809], [-2.762, 10.535, -12.342], [-3.491, 13.784, -12.226], [-0.185, 1.091, -12.194], [-1.94, 7.36, -12.168], [-1.123, 4.166, -12.107], [-0.659, 9.401, -11.635], [-6.172, 7.854, -11.597], [0.32, 6.326, -11.537], [-1.509, 12.508, -11.518], [1.111, 3.324, -11.507], [-3.433, 8.766, -10.876], [3.189, 7.225, -10.818], [-4.163, 11.835, -10.816], [-2.383, 5.576, -10.665], [-1.558, 2.173, -10.633], [0.981, 8.218, -10.099], [-5.894, 9.708, -9.906], [1.832, 5.193, -9.847], [-1.899, 10.635, -9.768], [-2.153, 14.195, -9.752], [-0.32, 5.984, -8.77], [-3.986, 6.027, -8.659], [0.034, 1.978, -8.611], [0.204, 10.126, -8.603], [-3.909, 10.018, -8.435], [-4.216, 14.065, -8.422], [0.017, 3.975, -7.194], [-0.04, 8.009, -7.186], [-3.924, 4.135, -7.096], [-3.982, 7.917, -7.072], [-0.071, 0.076, -7.04], [-4.016, 12.054, -6.988], [-1.948, 12.042, -5.681], [-6.03, 8.025, -5.687], [1.972, 4.016, -5.668], [1.932, 8.029, -5.677], [-1.946, 4.025, -5.682], [-1.987, 8.022, -5.68], [-2.007, 10.037, -4.256], [-6.022, 6.022, -4.256], [-6.022, 10.037, -4.256], [2.007, 6.022, -4.256], [2.007, 10.037, -4.256], [-2.007, 6.022, -4.256], [0.0, 10.037, -2.844], [-4.015, 6.022, -2.844], [-4.015, 10.037, -2.844], [-4.015, 14.051, -2.844], [0.0, 2.007, -2.844], [0.0, 6.022, -2.844], [0.0, 12.044, -1.422], [-4.015, 8.029, -1.422], [-4.015, 12.044, -1.422], [0.0, 0.0, -1.422], [0.0, 4.015, -1.422], [0.0, 8.029, -1.422], [-2.007, 12.044, 0.0], [-6.022, 8.029, 0.0], [2.007, 4.015, 0.0], [2.007, 8.029, 0.0], [-2.007, 4.015, 0.0], [-2.007, 8.029, 0.0], [-2.007, 10.037, 1.411], [-6.022, 6.022, 1.411], [-6.022, 10.037, 1.411], [2.007, 6.022, 1.411], [2.007, 10.037, 1.411], [-2.007, 6.022, 1.411], [0.0, 10.037, 2.822], [-4.015, 6.022, 2.822], [-4.015, 10.037, 2.822], [-4.015, 14.051, 2.822], [0.0, 2.007, 2.822], [0.0, 6.022, 2.822], [0.0, 12.044, 4.245], [-4.015, 8.029, 4.245], [-4.015, 12.044, 4.245], [0.0, 0.0, 4.245], [0.0, 4.015, 4.245], [0.0, 8.029, 4.245], [-1.994, 12.051, 5.694], [-6.001, 7.999, 5.672], [2.006, 3.965, 5.64], [1.997, 8.06, 5.656], [-2.022, 4.013, 5.655], [-2.01, 8.05, 5.744], [2.025, 6.004, 6.944], [-5.993, 9.998, 7.062], [1.968, 10.062, 7.086], [-5.904, 6.023, 7.12], [-2.098, 5.978, 7.121], [-1.928, 10.095, 7.194], [0.048, 5.875, 8.375], [-4.018, 14.139, 8.374], [-0.004, 1.834, 8.458], [-4.042, 10.194, 8.551], [0.109, 10.235, 8.693], [-4.038, 5.804, 8.726], [-0.715, 7.966, 9.348], [-3.204, 8.077, 9.423], [-0.146, 3.823, 9.799], [3.23, 7.897, 9.968], [-4.147, 12.389, 10.042], [-0.018, 11.919, 10.805], [1.598, 5.545, 10.97], [0.976, 8.855, 10.96], [-5.622, 10.53, 10.972], [-4.832, 7.054, 11.013], [-1.882, 8.054, 11.673], [-0.305, 1.679, 11.705], [-3.529, 14.404, 11.726], [-2.741, 11.168, 11.715], [-1.096, 4.886, 11.792], [-6.232, 8.504, 12.256], [-1.456, 13.165, 12.279], [-0.589, 10.134, 12.303], [0.224, 6.986, 12.338], [0.976, 3.708, 12.397], [-3.034, 4.275, 13.036], [-3.777, 7.485, 13.105], [2.633, 5.887, 13.155], [-4.595, 10.643, 13.167], [1.857, 9.13, 13.19], [0.037, 0.016, 13.998], [-2.38, 9.584, 14.004], [-1.588, 6.501, 14.011], [-3.205, 12.787, 14.025], [-0.787, 3.177, 14.051], [1.247, 7.226, 14.665], [0.419, 10.473, 14.648], [-4.405, 5.574, 14.612], [-5.208, 8.776, 14.648], [2.026, 4.007, 14.655], [-0.211, 5.105, 15.452], [-0.968, 8.312, 15.488], [-1.801, 11.463, 15.465], [-6.618, 6.656, 15.437], [0.624, 1.849, 15.477], [3.054, 7.73, 16.27], [-1.779, 2.927, 16.291], [-2.595, 6.124, 16.244], [-3.392, 9.305, 16.261], [-4.192, 12.529, 16.283], [1.623, 5.59, 17.04], [0.842, 8.822, 17.047], [0.017, 12.01, 17.04], [-4.803, 7.159, 17.026], [-5.598, 10.394, 17.039], [-1.188, 4.814, 17.766], [-1.99, 7.986, 17.766], [-2.801, 11.178, 17.768], [-3.598, 14.413, 17.762], [-0.378, 1.566, 17.778], [0.248, 6.944, 18.547], [-0.569, 10.139, 18.547], [-1.382, 13.332, 18.534], [-6.186, 8.51, 18.538], [1.033, 3.717, 18.528], [2.605, 5.876, 19.352], [1.813, 9.096, 19.365], [-3.01, 4.27, 19.337], [-3.821, 7.448, 19.341], [-4.622, 10.658, 19.357], [4.038, 7.994, 20.135], [-0.79, 3.218, 20.116], [-1.586, 6.432, 20.122], [-2.389, 9.596, 20.125], [-3.201, 12.812, 20.109], [1.237, 7.236, 20.871], [0.412, 10.448, 20.862], [-4.415, 5.572, 20.845], [-5.201, 8.772, 20.854], [2.015, 3.995, 20.834], [-0.193, 5.096, 21.613], [-0.974, 8.294, 21.638], [-1.794, 11.48, 21.624], [-6.619, 6.639, 21.628], [0.588, 1.855, 21.594], [3.068, 7.729, 22.474], [-1.795, 2.968, 22.427], [-2.601, 6.105, 22.402], [-3.38, 9.287, 22.431], [-4.184, 12.499, 22.396], [1.641, 5.588, 23.211], [0.831, 8.863, 23.272], [0.0, 12.033, 23.294], [-4.805, 7.096, 23.257], [-5.624, 10.376, 23.176]]}, "structure_relaxed_in_r2scan": {"lattice_angstrom": [[4.015, 8.029, 0.0], [-8.029, 8.029, 0.0], [-1.891, 0.112, 37.755]], "species": ["Pd", "Pd", "Pd", "Pd", "Pd", "Si", "Si", "Si", "Si", "Si", "Si", "Si", "Si", "Si", "Si", "Pd", "Pd", "Pd", "Pd", "Pd", "Pd", "Pd", "Pd", "Pd", "Pd", "Al", "Al", "Al", "Al", "Al", "As", "As", "As", "As", "As", "As", "Ga", "Ga", "Ga", "Ga", "Ga", "Ga", "As", "As", "As", "As", "As", "As", "Al", "Al", "Al", "Al", "Al", "Al", "As", "As", "As", "As", "As", "As", "Ga", "Ga", "Ga", "Ga", "Ga", "Ga", "As", "As", "As", "As", "As", "As", "Al", "Al", "Al", "Al", "Al", "Al", "As", "As", "As", "As", "As", "As", "Ga", "Ga", "Ga", "Ga", "Ga", "Ga", "As", "As", "As", "As", "As", "As", "Al", "Al", "Al", "Al", "Al", "Al", "As", "As", "As", "As", "As", "As", "Ga", "Ga", "Ga", "Ga", "Ga", "Pd", "Pd", "Pd", "Pd", "Pd", "Pd", "Pd", "Pd", "Pd", "Pd", "Si", "Si", "Si", "Si", "Si", "Si", "Si", "Si", "Si", "Si", "Pd", "Pd", "Pd", "Pd", "Pd", "Pd", "Pd", "Pd", "Pd", "Pd", "Si", "Si", "Si", "Si", "Si", "Si", "Si", "Si", "Si", "Si", "Pd", "Pd", "Pd", "Pd", "Pd", "Pd", "Pd", "Pd", "Pd", "Pd", "Si", "Si", "Si", "Si", "Si", "Si", "Si", "Si", "Si", "Si", "Pd", "Pd", "Pd", "Pd", "Pd", "Pd", "Pd", "Pd", "Pd", "Pd", "Si", "Si", "Si", "Si", "Si", "Si", "Si", "Si", "Si", "Si", "Pd", "Pd", "Pd", "Pd", "Pd"], "cartesian_positions_angstrom": [[0.67, 4.72, -13.894], [-0.111, 7.844, -13.914], [-0.862, 11.076, -13.876], [-5.683, 6.195, -13.862], [-6.524, 9.571, -13.87], [-4.385, 8.336, -13.066], [-5.156, 11.63, -13.077], [2.096, 6.818, -13.026], [1.344, 10.04, -12.86], [-3.52, 5.142, -12.859], [-2.72, 10.535, -12.326], [-3.442, 13.782, -12.232], [-0.174, 1.071, -12.146], [-1.947, 7.34, -12.167], [-1.147, 4.153, -12.086], [-0.646, 9.344, -11.604], [-6.162, 7.86, -11.567], [0.26, 6.324, -11.543], [-1.465, 12.512, -11.498], [1.098, 3.318, -11.501], [-3.435, 8.746, -10.874], [3.203, 7.142, -10.846], [-4.166, 11.86, -10.858], [-2.485, 5.545, -10.696], [-1.591, 2.148, -10.606], [1.029, 8.157, -10.058], [-5.89, 9.719, -9.889], [1.834, 5.181, -9.839], [-1.911, 10.629, -9.758], [-2.148, 14.224, -9.727], [-0.279, 5.971, -8.723], [-3.994, 6.058, -8.639], [0.051, 1.984, -8.598], [0.193, 10.138, -8.605], [-3.908, 10.025, -8.43], [-4.201, 14.079, -8.414], [0.01, 3.975, -7.181], [-0.031, 8.017, -7.194], [-3.931, 4.149, -7.109], [-3.984, 7.939, -7.066], [-0.067, 0.079, -7.046], [-4.017, 12.058, -6.993], [-1.95, 12.046, -5.679], [-6.031, 8.031, -5.677], [1.972, 4.019, -5.664], [1.935, 8.037, -5.67], [-1.959, 4.02, -5.674], [-1.979, 8.024, -5.674], [-2.007, 10.037, -4.256], [-6.022, 6.022, -4.256], [-6.022, 10.037, -4.256], [2.007, 6.022, -4.256], [2.007, 10.037, -4.256], [-2.007, 6.022, -4.256], [0.0, 10.037, -2.844], [-4.015, 6.022, -2.844], [-4.015, 10.037, -2.844], [-4.015, 14.051, -2.844], [0.0, 2.007, -2.844], [0.0, 6.022, -2.844], [0.0, 12.044, -1.422], [-4.015, 8.029, -1.422], [-4.015, 12.044, -1.422], [0.0, 0.0, -1.422], [0.0, 4.015, -1.422], [0.0, 8.029, -1.422], [-2.007, 12.044, 0.0], [-6.022, 8.029, 0.0], [2.007, 4.015, 0.0], [2.007, 8.029, 0.0], [-2.007, 4.015, 0.0], [-2.007, 8.029, 0.0], [-2.007, 10.037, 1.411], [-6.022, 6.022, 1.411], [-6.022, 10.037, 1.411], [2.007, 6.022, 1.411], [2.007, 10.037, 1.411], [-2.007, 6.022, 1.411], [0.0, 10.037, 2.822], [-4.015, 6.022, 2.822], [-4.015, 10.037, 2.822], [-4.015, 14.051, 2.822], [0.0, 2.007, 2.822], [0.0, 6.022, 2.822], [0.0, 12.044, 4.245], [-4.015, 8.029, 4.245], [-4.015, 12.044, 4.245], [0.0, 0.0, 4.245], [0.0, 4.015, 4.245], [0.0, 8.029, 4.245], [-1.997, 12.061, 5.684], [-6.0, 8.003, 5.657], [2.009, 3.981, 5.633], [1.996, 8.057, 5.64], [-2.024, 4.017, 5.647], [-2.009, 8.048, 5.734], [2.022, 6.016, 6.964], [-5.99, 10.006, 7.044], [1.955, 10.055, 7.072], [-5.924, 6.033, 7.128], [-2.101, 5.978, 7.124], [-1.923, 10.101, 7.182], [0.035, 5.878, 8.37], [-4.023, 14.171, 8.395], [-0.004, 1.856, 8.394], [-4.036, 10.213, 8.507], [0.103, 10.218, 8.675], [-4.042, 5.842, 8.702], [-0.714, 7.96, 9.375], [-3.214, 8.115, 9.451], [-0.142, 3.817, 9.784], [3.298, 7.962, 9.946], [-4.232, 12.345, 9.974], [-0.012, 11.946, 10.756], [1.615, 5.519, 10.979], [1.007, 8.833, 10.972], [-5.604, 10.455, 10.998], [-4.843, 7.043, 11.008], [-1.856, 8.094, 11.695], [-0.309, 1.685, 11.742], [-3.53, 14.346, 11.703], [-2.751, 11.204, 11.726], [-1.103, 4.878, 11.784], [-6.254, 8.455, 12.256], [-1.455, 13.153, 12.272], [-0.607, 10.163, 12.284], [0.213, 6.956, 12.328], [0.962, 3.685, 12.375], [-3.04, 4.284, 13.0], [-3.761, 7.495, 13.098], [2.637, 5.879, 13.159], [-4.589, 10.62, 13.17], [1.859, 9.146, 13.199], [0.037, -0.032, 14.008], [-2.402, 9.611, 14.031], [-1.589, 6.462, 14.03], [-3.203, 12.802, 14.066], [-0.792, 3.194, 14.078], [1.255, 7.24, 14.647], [0.421, 10.493, 14.631], [-4.396, 5.578, 14.59], [-5.214, 8.75, 14.646], [2.035, 3.999, 14.628], [-0.185, 5.1, 15.47], [-0.964, 8.311, 15.47], [-1.783, 11.479, 15.483], [-6.601, 6.655, 15.464], [0.623, 1.838, 15.474], [3.04, 7.722, 16.28], [-1.796, 2.925, 16.301], [-2.607, 6.114, 16.25], [-3.413, 9.304, 16.271], [-4.21, 12.513, 16.297], [1.64, 5.588, 17.044], [0.837, 8.819, 17.047], [0.038, 12.013, 17.058], [-4.786, 7.168, 17.042], [-5.597, 10.393, 17.045], [-1.176, 4.825, 17.773], [-1.977, 7.989, 17.757], [-2.797, 11.182, 17.77], [-3.589, 14.407, 17.77], [-0.373, 1.571, 17.774], [0.228, 6.934, 18.538], [-0.588, 10.126, 18.538], [-1.397, 13.32, 18.535], [-6.211, 8.498, 18.535], [1.013, 3.704, 18.527], [2.624, 5.89, 19.372], [1.831, 9.111, 19.364], [-2.988, 4.282, 19.359], [-3.794, 7.466, 19.356], [-4.607, 10.671, 19.367], [4.021, 7.99, 20.14], [-0.796, 3.21, 20.129], [-1.593, 6.435, 20.142], [-2.392, 9.601, 20.13], [-3.211, 12.8, 20.13], [1.224, 7.254, 20.861], [0.406, 10.425, 20.857], [-4.425, 5.58, 20.845], [-5.217, 8.771, 20.842], [2.004, 3.991, 20.842], [-0.185, 5.101, 21.621], [-0.96, 8.311, 21.635], [-1.772, 11.484, 21.625], [-6.611, 6.649, 21.626], [0.596, 1.855, 21.6], [3.045, 7.726, 22.473], [-1.812, 2.944, 22.434], [-2.625, 6.11, 22.414], [-3.399, 9.305, 22.42], [-4.193, 12.494, 22.41], [1.634, 5.598, 23.236], [0.826, 8.842, 23.31], [0.014, 11.999, 23.305], [-4.809, 7.129, 23.275], [-5.624, 10.336, 23.203]]}}, {"contact_face": "(110)", "contact_strains_percent": [3.6, -3.3], "area_angstrom2": 80.6, "formula": "Al19As35Ga20Pd37Si30", "electron_barrier_eV": 1.05, "hole_barrier_eV": 0.69, "interface_energy_J_per_m2": 0.86, "k_mesh": [4, 4, 1], "largest_force_eV_per_angstrom": 0.094, "relaxation_settled": true, "thickest_mixed_layer_angstrom": 0.2, "contact_atoms": 67, "contact_atoms_over_3.6_angstrom_from_the_semiconductors": 40, "structure_from_the_learned_potential": {"lattice_angstrom": [[4.015, 8.029, 0.0], [-8.029, 4.015, 0.0], [-0.562, 2.993, 33.098]], "species": ["Pd", "Pd", "Pd", "Pd", "Si", "Si", "Si", "Si", "Pd", "Pd", "Pd", "Pd", "Si", "Si", "Si", "Pd", "Pd", "Pd", "Al", "Pd", "Pd", "Al", "Al", "Al", "As", "As", "As", "As", "As", "Ga", "Ga", "Ga", "Ga", "Ga", "As", "As", "As", "As", "As", "Al", "Al", "Al", "Al", "Al", "As", "As", "As", "As", "As", "Ga", "Ga", "Ga", "Ga", "Ga", "As", "As", "As", "As", "As", "Al", "Al", "Al", "Al", "Al", "As", "As", "As", "As", "As", "Ga", "Ga", "Ga", "Ga", "Ga", "As", "As", "As", "As", "As", "Al", "Al", "Al", "Al", "Al", "As", "As", "As", "As", "As", "Ga", "Ga", "Ga", "Ga", "Pd", "Ga", "Pd", "Pd", "Pd", "Si", "Si", "Si", "Pd", "Pd", "Pd", "Pd", "Si", "Si", "Si", "Si", "Pd", "Pd", "Pd", "Pd", "Si", "Si", "Si", "Si", "Pd", "Pd", "Pd", "Pd", "Si", "Si", "Si", "Si", "Pd", "Pd", "Pd", "Pd", "Si", "Si", "Si", "Si", "Pd", "Pd", "Pd", "Pd", "Si", "Si", "Si", "Si"], "cartesian_positions_angstrom": [[1.177, 9.092, -13.724], [-0.832, 5.129, -13.707], [-4.766, 7.092, -13.634], [-2.886, 11.179, -13.69], [-3.328, 5.134, -13.173], [2.734, 7.132, -13.156], [-1.872, 3.056, -12.679], [-3.755, 9.132, -12.415], [-4.352, 3.039, -12.446], [1.772, 5.06, -12.246], [-0.268, 1.162, -12.216], [-2.274, 7.156, -12.16], [-0.42, 8.728, -11.729], [-0.202, 6.145, -11.456], [-6.289, 4.035, -11.348], [1.626, 7.733, -11.132], [-4.309, 5.378, -11.003], [-0.545, 3.802, -10.905], [-6.459, 6.523, -10.469], [-2.146, 9.844, -10.517], [-4.424, 8.011, -10.348], [-1.949, 1.906, -9.95], [-2.026, 5.676, -9.753], [1.914, 5.713, -9.678], [-0.127, 10.022, -8.746], [-3.896, 10.076, -8.666], [0.047, 2.104, -8.501], [-4.104, 5.998, -8.501], [-0.053, 6.038, -8.294], [-4.084, 3.897, -7.161], [-3.957, 8.103, -7.132], [-7.999, 4.045, -7.135], [0.014, 8.173, -7.105], [-0.025, 3.989, -6.943], [-6.027, 4.002, -5.673], [2.058, 4.018, -5.661], [2.033, 8.041, -5.698], [-2.09, 4.002, -5.656], [-1.981, 8.043, -5.67], [-2.007, 10.037, -4.256], [-6.022, 6.022, -4.256], [2.007, 6.022, -4.256], [-2.007, 2.007, -4.256], [-2.007, 6.022, -4.256], [0.0, 10.037, -2.844], [-4.015, 6.022, -2.844], [-4.015, 10.037, -2.844], [0.0, 2.007, -2.844], [0.0, 6.022, -2.844], [-4.015, 4.015, -1.422], [-4.015, 8.029, -1.422], [0.0, 0.0, -1.422], [0.0, 4.015, -1.422], [0.0, 8.029, -1.422], [-6.022, 4.015, 0.0], [2.007, 4.015, 0.0], [2.007, 8.029, 0.0], [-2.007, 4.015, 0.0], [-2.007, 8.029, 0.0], [-2.007, 10.037, 1.411], [-6.022, 6.022, 1.411], [2.007, 6.022, 1.411], [-2.007, 2.007, 1.411], [-2.007, 6.022, 1.411], [0.0, 10.037, 2.822], [-4.015, 6.022, 2.822], [-4.015, 10.037, 2.822], [0.0, 2.007, 2.822], [0.0, 6.022, 2.822], [-4.015, 4.015, 4.245], [-4.015, 8.029, 4.245], [0.0, 0.0, 4.245], [0.0, 4.015, 4.245], [0.0, 8.029, 4.245], [-6.007, 3.961, 5.713], [2.003, 4.033, 5.616], [1.996, 8.054, 5.705], [-2.013, 4.074, 5.632], [-1.994, 7.993, 5.705], [-5.941, 6.051, 6.999], [-2.054, 2.117, 7.041], [1.995, 5.998, 7.076], [-2.01, 5.993, 7.154], [-2.056, 9.956, 7.177], [0.056, 2.166, 8.304], [-4.116, 9.712, 8.536], [-4.024, 5.996, 8.547], [0.027, 10.007, 8.597], [0.006, 5.868, 8.628], [3.62, 7.987, 9.158], [0.92, 7.981, 9.725], [-4.826, 4.053, 9.867], [0.745, 3.846, 10.056], [-4.973, 8.768, 10.834], [-3.372, 6.832, 10.882], [-2.933, 2.634, 11.019], [-0.829, 6.6, 10.995], [-6.971, 4.624, 11.103], [-1.388, 0.738, 11.391], [-2.004, 4.692, 11.784], [-3.904, 10.642, 11.826], [-0.422, 2.814, 12.3], [-4.426, 4.665, 12.372], [1.669, 6.742, 12.424], [-2.446, 8.787, 12.355], [1.58, 4.263, 12.615], [-0.492, 10.25, 12.738], [-0.442, 7.699, 13.103], [-6.452, 5.733, 13.206], [-4.49, 7.186, 13.682], [1.56, 9.228, 13.71], [-0.429, 5.239, 13.718], [-6.466, 3.224, 13.81], [-2.941, 5.249, 14.171], [3.094, 7.253, 14.256], [-3.419, 9.16, 14.623], [-1.391, 3.192, 14.655], [-3.906, 3.177, 15.123], [2.116, 5.184, 15.146], [-1.908, 7.23, 15.107], [0.092, 1.23, 15.153], [0.094, 8.717, 15.62], [-5.922, 6.726, 15.617], [-5.932, 4.144, 16.1], [0.086, 6.144, 16.1], [-3.907, 5.634, 16.555], [2.106, 7.642, 16.591], [-1.931, 9.688, 16.572], [0.098, 3.671, 16.619], [-2.412, 3.668, 17.065], [-4.442, 9.702, 17.111], [-2.878, 7.615, 17.493], [-0.884, 1.601, 17.513], [0.644, 9.621, 17.998], [-5.39, 7.622, 17.994], [-1.366, 5.637, 18.057], [-3.382, 11.679, 18.052], [0.676, 7.126, 18.575], [-5.43, 5.138, 18.464], [-1.396, 10.585, 18.968], [0.671, 4.626, 19.046]]}, "structure_relaxed_in_r2scan": {"lattice_angstrom": [[4.015, 8.029, 0.0], [-8.029, 4.015, 0.0], [-0.551, 2.957, 33.124]], "species": ["Pd", "Pd", "Pd", "Pd", "Si", "Si", "Si", "Si", "Pd", "Pd", "Pd", "Pd", "Si", "Si", "Si", "Pd", "Pd", "Pd", "Al", "Pd", "Pd", "Al", "Al", "Al", "As", "As", "As", "As", "As", "Ga", "Ga", "Ga", "Ga", "Ga", "As", "As", "As", "As", "As", "Al", "Al", "Al", "Al", "Al", "As", "As", "As", "As", "As", "Ga", "Ga", "Ga", "Ga", "Ga", "As", "As", "As", "As", "As", "Al", "Al", "Al", "Al", "Al", "As", "As", "As", "As", "As", "Ga", "Ga", "Ga", "Ga", "Ga", "As", "As", "As", "As", "As", "Al", "Al", "Al", "Al", "Al", "As", "As", "As", "As", "As", "Ga", "Ga", "Ga", "Ga", "Pd", "Ga", "Pd", "Pd", "Pd", "Si", "Si", "Si", "Pd", "Pd", "Pd", "Pd", "Si", "Si", "Si", "Si", "Pd", "Pd", "Pd", "Pd", "Si", "Si", "Si", "Si", "Pd", "Pd", "Pd", "Pd", "Si", "Si", "Si", "Si", "Pd", "Pd", "Pd", "Pd", "Si", "Si", "Si", "Si", "Pd", "Pd", "Pd", "Pd", "Si", "Si", "Si", "Si"], "cartesian_positions_angstrom": [[1.151, 9.089, -13.728], [-0.838, 5.162, -13.73], [-4.795, 7.081, -13.625], [-2.891, 11.131, -13.598], [-3.33, 5.132, -13.17], [2.744, 7.13, -13.158], [-1.885, 3.046, -12.699], [-3.79, 9.086, -12.408], [-4.36, 3.038, -12.434], [1.768, 5.068, -12.243], [-0.245, 1.169, -12.196], [-2.299, 7.151, -12.201], [-0.439, 8.721, -11.704], [-0.204, 6.178, -11.492], [-6.302, 4.062, -11.334], [1.627, 7.748, -11.143], [-4.319, 5.4, -10.982], [-0.576, 3.858, -10.973], [-6.492, 6.579, -10.486], [-2.152, 9.87, -10.502], [-4.426, 8.027, -10.335], [-1.917, 1.912, -9.959], [-2.016, 5.663, -9.751], [1.886, 5.717, -9.708], [-0.112, 10.018, -8.748], [-3.919, 10.081, -8.674], [0.058, 2.069, -8.485], [-4.077, 5.994, -8.482], [-0.056, 6.007, -8.274], [-4.088, 3.894, -7.162], [-3.947, 8.104, -7.14], [-7.984, 4.04, -7.128], [0.014, 8.162, -7.112], [-0.027, 3.956, -6.943], [-6.025, 3.999, -5.659], [2.062, 4.019, -5.667], [2.036, 8.038, -5.701], [-2.09, 3.999, -5.654], [-1.978, 8.045, -5.664], [-2.007, 10.037, -4.256], [-6.022, 6.022, -4.256], [2.007, 6.022, -4.256], [-2.007, 2.007, -4.256], [-2.007, 6.022, -4.256], [0.0, 10.037, -2.844], [-4.015, 6.022, -2.844], [-4.015, 10.037, -2.844], [0.0, 2.007, -2.844], [0.0, 6.022, -2.844], [-4.015, 4.015, -1.422], [-4.015, 8.029, -1.422], [0.0, 0.0, -1.422], [0.0, 4.015, -1.422], [0.0, 8.029, -1.422], [-6.022, 4.015, 0.0], [2.007, 4.015, 0.0], [2.007, 8.029, 0.0], [-2.007, 4.015, 0.0], [-2.007, 8.029, 0.0], [-2.007, 10.037, 1.411], [-6.022, 6.022, 1.411], [2.007, 6.022, 1.411], [-2.007, 2.007, 1.411], [-2.007, 6.022, 1.411], [0.0, 10.037, 2.822], [-4.015, 6.022, 2.822], [-4.015, 10.037, 2.822], [0.0, 2.007, 2.822], [0.0, 6.022, 2.822], [-4.015, 4.015, 4.245], [-4.015, 8.029, 4.245], [0.0, 0.0, 4.245], [0.0, 4.015, 4.245], [0.0, 8.029, 4.245], [-6.009, 3.957, 5.71], [2.005, 4.029, 5.609], [2.002, 8.056, 5.692], [-2.018, 4.08, 5.626], [-2.002, 8.005, 5.694], [-5.94, 6.048, 7.006], [-2.055, 2.119, 7.034], [1.994, 5.998, 7.063], [-2.028, 6.007, 7.147], [-2.056, 9.956, 7.181], [0.045, 2.22, 8.277], [-4.125, 9.738, 8.528], [-4.033, 5.975, 8.563], [0.038, 9.991, 8.579], [0.006, 5.902, 8.583], [3.706, 8.028, 9.154], [0.909, 7.977, 9.741], [-4.841, 4.021, 9.87], [0.706, 3.903, 10.027], [-4.974, 8.738, 10.823], [-3.371, 6.816, 10.922], [-2.967, 2.614, 11.031], [-0.84, 6.592, 10.986], [-6.952, 4.586, 11.145], [-1.376, 0.751, 11.355], [-2.002, 4.676, 11.773], [-3.923, 10.617, 11.816], [-0.415, 2.842, 12.232], [-4.407, 4.682, 12.358], [1.682, 6.746, 12.393], [-2.444, 8.796, 12.379], [1.556, 4.277, 12.6], [-0.506, 10.271, 12.784], [-0.422, 7.722, 13.073], [-6.457, 5.75, 13.223], [-4.509, 7.202, 13.652], [1.579, 9.235, 13.709], [-0.47, 5.239, 13.704], [-6.506, 3.242, 13.804], [-2.962, 5.276, 14.184], [3.084, 7.284, 14.255], [-3.423, 9.159, 14.649], [-1.364, 3.176, 14.651], [-3.896, 3.175, 15.116], [2.118, 5.204, 15.096], [-1.897, 7.26, 15.078], [0.118, 1.222, 15.215], [0.093, 8.733, 15.622], [-5.918, 6.759, 15.634], [-5.917, 4.113, 16.106], [0.078, 6.133, 16.103], [-3.92, 5.628, 16.553], [2.089, 7.647, 16.572], [-1.943, 9.65, 16.615], [0.084, 3.678, 16.613], [-2.416, 3.674, 17.076], [-4.49, 9.698, 17.128], [-2.863, 7.573, 17.494], [-0.863, 1.591, 17.557], [0.667, 9.607, 17.988], [-5.375, 7.593, 18.04], [-1.348, 5.619, 18.092], [-3.38, 11.669, 18.033], [0.692, 7.119, 18.588], [-5.424, 5.121, 18.482], [-1.387, 10.563, 18.971], [0.675, 4.572, 19.066]]}}, {"contact_face": "(001)", "contact_strains_percent": [4.0, -3.5], "area_angstrom2": 96.7, "formula": "Al24As42Ga24Pd51Si39", "electron_barrier_eV": 1.11, "hole_barrier_eV": 0.63, "interface_energy_J_per_m2": 0.85, "depth_of_the_deepest_atom_whose_bonding_differs_from_the_bulks_angstrom": 4.2, "k_mesh": [4, 4, 1], "largest_force_eV_per_angstrom": 0.092, "relaxation_settled": true, "thickest_mixed_layer_angstrom": 1.6, "contact_atoms": 90, "contact_atoms_over_3.6_angstrom_from_the_semiconductors": 52, "structure_from_the_learned_potential": {"lattice_angstrom": [[4.015, 8.029, 0.0], [-8.029, 8.029, 0.0], [-2.209, -1.024, 34.877]], "species": ["Pd", "Pd", "Pd", "Pd", "Pd", "Si", "Si", "Si", "Si", "Si", "Si", "Si", "Si", "Si", "Si", "Pd", "Pd", "Pd", "Pd", "Pd", "Pd", "Pd", "Pd", "Pd", "Pd", "Al", "Al", "Al", "Al", "Al", "Al", "Pd", "As", "As", "As", "As", "As", "As", "Ga", "Ga", "Ga", "Ga", "Ga", "Ga", "As", "As", "As", "As", "As", "As", "Al", "Al", "Al", "Al", "Al", "Al", "As", "As", "As", "As", "As", "As", "Ga", "Ga", "Ga", "Ga", "Ga", "Ga", "As", "As", "As", "As", "As", "As", "Al", "Al", "Al", "Al", "Al", "Al", "As", "As", "As", "As", "As", "As", "Ga", "Ga", "Ga", "Ga", "Ga", "Ga", "As", "As", "As", "As", "As", "As", "Al", "Al", "Al", "Al", "Al", "Al", "As", "As", "As", "As", "As", "As", "Ga", "Ga", "Ga", "Ga", "Ga", "Pd", "Pd", "Pd", "Pd", "Pd", "Pd", "Pd", "Pd", "Pd", "Pd", "Ga", "Si", "Si", "Si", "Si", "Si", "Si", "Si", "Si", "Si", "Pd", "Pd", "Pd", "Pd", "Pd", "Pd", "Pd", "Pd", "Pd", "Pd", "Si", "Si", "Si", "Si", "Si", "Si", "Si", "Si", "Si", "Si", "Pd", "Pd", "Pd", "Pd", "Pd", "Pd", "Pd", "Pd", "Pd", "Pd", "Si", "Si", "Si", "Si", "Si", "Si", "Si", "Si", "Si", "Si", "Pd", "Pd", "Pd", "Pd", "Pd"], "cartesian_positions_angstrom": [[2.773, 9.073, -14.273], [-2.869, 12.264, -14.209], [-0.326, 7.544, -14.196], [-3.767, 5.81, -14.205], [-6.027, 10.723, -14.149], [-6.944, 8.38, -13.51], [-1.267, 5.168, -13.53], [-0.492, 11.51, -13.437], [-3.712, 9.95, -13.364], [1.967, 6.714, -13.361], [-1.958, 2.69, -12.689], [-3.656, 13.893, -12.549], [-4.508, 7.279, -12.442], [-1.159, 9.128, -12.283], [1.266, 4.214, -12.238], [-2.077, 6.864, -12.129], [0.252, 1.961, -11.95], [1.253, 8.481, -11.934], [-4.416, 11.622, -11.818], [-1.499, 13.016, -11.822], [-6.486, 7.581, -11.247], [-3.493, 9.053, -11.15], [-1.072, 4.299, -11.184], [0.25, 10.946, -11.144], [2.52, 6.053, -11.063], [0.009, 6.572, -10.813], [-3.269, 5.424, -10.514], [-5.859, 9.977, -10.237], [-2.081, 10.931, -10.162], [-1.722, 1.868, -9.999], [-2.146, 13.722, -9.526], [1.325, 7.752, -9.136], [-4.373, 14.147, -8.689], [0.0, 10.094, -8.646], [-3.93, 10.058, -8.639], [0.235, 2.014, -8.551], [-0.592, 5.9, -8.527], [-4.09, 5.996, -8.31], [-4.03, 12.135, -7.188], [-8.032, 8.032, -7.13], [0.064, 4.02, -7.131], [-0.089, 7.957, -7.091], [-4.004, 8.099, -7.086], [0.081, 11.969, -7.004], [-2.018, 12.034, -5.698], [-6.03, 8.032, -5.682], [2.041, 4.02, -5.683], [1.986, 8.036, -5.69], [-1.928, 3.991, -5.634], [-2.033, 8.051, -5.648], [-2.007, 10.037, -4.256], [-6.022, 6.022, -4.256], [-6.022, 10.037, -4.256], [2.007, 6.022, -4.256], [2.007, 10.037, -4.256], [-2.007, 6.022, -4.256], [0.0, 10.037, -2.844], [-4.015, 6.022, -2.844], [-4.015, 10.037, -2.844], [-4.015, 14.051, -2.844], [0.0, 2.007, -2.844], [0.0, 6.022, -2.844], [0.0, 12.044, -1.422], [-4.015, 8.029, -1.422], [-4.015, 12.044, -1.422], [0.0, 0.0, -1.422], [0.0, 4.015, -1.422], [0.0, 8.029, -1.422], [-2.007, 12.044, 0.0], [-6.022, 8.029, 0.0], [2.007, 4.015, 0.0], [2.007, 8.029, 0.0], [-2.007, 4.015, 0.0], [-2.007, 8.029, 0.0], [-2.007, 10.037, 1.411], [-6.022, 6.022, 1.411], [-6.022, 10.037, 1.411], [2.007, 6.022, 1.411], [2.007, 10.037, 1.411], [-2.007, 6.022, 1.411], [0.0, 10.037, 2.822], [-4.015, 6.022, 2.822], [-4.015, 10.037, 2.822], [-4.015, 14.051, 2.822], [0.0, 2.007, 2.822], [0.0, 6.022, 2.822], [0.0, 12.044, 4.245], [-4.015, 8.029, 4.245], [-4.015, 12.044, 4.245], [0.0, 0.0, 4.245], [0.0, 4.015, 4.245], [0.0, 8.029, 4.245], [-2.023, 12.078, 5.628], [-6.034, 8.035, 5.705], [2.003, 4.06, 5.736], [2.026, 7.896, 5.687], [-1.98, 4.002, 5.657], [-2.015, 8.042, 5.638], [-1.957, 1.915, 6.954], [-2.129, 10.079, 6.992], [-1.913, 6.042, 7.048], [-5.934, 10.068, 7.104], [-2.133, 14.025, 7.1], [1.971, 5.994, 7.333], [-0.034, 10.017, 8.173], [-4.022, 6.198, 8.301], [0.026, 1.845, 8.464], [-3.959, 10.256, 8.614], [-0.126, 6.106, 8.728], [-3.985, 13.766, 8.784], [-3.3, 4.042, 9.193], [-0.81, 3.867, 9.664], [-7.324, 7.878, 9.806], [-3.681, 8.189, 9.909], [-0.228, 9.622, 10.555], [-3.823, 11.935, 10.622], [-1.092, 7.286, 10.888], [-4.051, 5.873, 10.906], [1.124, 2.43, 10.96], [2.229, 8.97, 10.979], [-4.664, 14.555, 11.575], [-2.814, 3.439, 11.61], [-2.464, 9.663, 11.641], [-5.589, 8.102, 11.643], [0.141, 4.968, 11.704], [-1.456, 12.027, 11.865], [1.055, 7.212, 12.119], [-4.786, 10.386, 12.167], [-2.151, 5.674, 12.32], [0.158, 0.723, 12.333], [-3.89, 12.826, 12.973], [-4.69, 6.469, 13.158], [-1.501, 8.134, 13.157], [0.938, 3.333, 13.184], [1.746, 9.787, 13.21], [-0.627, 10.476, 13.874], [1.826, 5.679, 13.888], [-3.933, 8.822, 13.914], [-7.076, 7.194, 13.947], [-1.422, 4.046, 13.982], [-1.895, 12.828, 14.545], [-0.213, 1.624, 14.63], [-2.638, 6.457, 14.632], [-5.063, 11.265, 14.563], [0.578, 8.076, 14.542], [-3.524, 4.12, 15.279], [-5.901, 8.874, 15.33], [-0.218, 5.725, 15.294], [-2.688, 10.508, 15.239], [2.943, 7.305, 15.316], [-0.224, 9.659, 16.209], [-2.629, 14.401, 16.253], [-1.023, 3.23, 16.267], [-3.468, 8.045, 16.245], [2.179, 4.824, 16.22], [2.16, 8.909, 16.931], [-4.267, 5.689, 16.953], [-6.674, 10.492, 16.939], [-1.05, 7.308, 16.907], [-3.514, 12.084, 16.907], [-3.058, 3.29, 17.658], [-5.492, 8.063, 17.699], [0.152, 4.888, 17.66], [-2.282, 9.707, 17.628], [-4.679, 14.519, 17.665], [-1.468, 12.068, 18.316], [0.175, 0.806, 18.386], [-2.213, 5.629, 18.372], [-4.646, 10.394, 18.366], [0.975, 7.235, 18.313], [1.779, 9.743, 19.296], [-4.668, 6.47, 19.367], [0.937, 3.283, 19.286], [-1.478, 8.136, 19.242], [-3.928, 12.905, 19.268], [-0.658, 10.474, 19.93], [-7.079, 7.248, 20.042], [-1.407, 4.056, 20.052], [-3.894, 8.822, 20.076], [1.746, 5.627, 19.974]]}, "structure_relaxed_in_r2scan": {"lattice_angstrom": [[4.015, 8.029, 0.0], [-8.029, 8.029, 0.0], [-2.169, -1.038, 34.888]], "species": ["Pd", "Pd", "Pd", "Pd", "Pd", "Si", "Si", "Si", "Si", "Si", "Si", "Si", "Si", "Si", "Si", "Pd", "Pd", "Pd", "Pd", "Pd", "Pd", "Pd", "Pd", "Pd", "Pd", "Al", "Al", "Al", "Al", "Al", "Al", "Pd", "As", "As", "As", "As", "As", "As", "Ga", "Ga", "Ga", "Ga", "Ga", "Ga", "As", "As", "As", "As", "As", "As", "Al", "Al", "Al", "Al", "Al", "Al", "As", "As", "As", "As", "As", "As", "Ga", "Ga", "Ga", "Ga", "Ga", "Ga", "As", "As", "As", "As", "As", "As", "Al", "Al", "Al", "Al", "Al", "Al", "As", "As", "As", "As", "As", "As", "Ga", "Ga", "Ga", "Ga", "Ga", "Ga", "As", "As", "As", "As", "As", "As", "Al", "Al", "Al", "Al", "Al", "Al", "As", "As", "As", "As", "As", "As", "Ga", "Ga", "Ga", "Ga", "Ga", "Pd", "Pd", "Pd", "Pd", "Pd", "Pd", "Pd", "Pd", "Pd", "Pd", "Ga", "Si", "Si", "Si", "Si", "Si", "Si", "Si", "Si", "Si", "Pd", "Pd", "Pd", "Pd", "Pd", "Pd", "Pd", "Pd", "Pd", "Pd", "Si", "Si", "Si", "Si", "Si", "Si", "Si", "Si", "Si", "Si", "Pd", "Pd", "Pd", "Pd", "Pd", "Pd", "Pd", "Pd", "Pd", "Pd", "Si", "Si", "Si", "Si", "Si", "Si", "Si", "Si", "Si", "Si", "Pd", "Pd", "Pd", "Pd", "Pd"], "cartesian_positions_angstrom": [[2.759, 9.092, -14.319], [-2.883, 12.288, -14.228], [-0.384, 7.544, -14.231], [-3.759, 5.837, -14.231], [-6.066, 10.758, -14.178], [-6.974, 8.39, -13.54], [-1.266, 5.173, -13.526], [-0.511, 11.511, -13.433], [-3.746, 9.99, -13.379], [1.949, 6.717, -13.387], [-1.984, 2.669, -12.683], [-3.669, 13.918, -12.526], [-4.478, 7.227, -12.415], [-1.176, 9.08, -12.298], [1.288, 4.109, -12.156], [-2.072, 6.839, -12.095], [0.2, 1.922, -11.968], [1.261, 8.475, -11.961], [-4.363, 11.645, -11.802], [-1.532, 13.002, -11.806], [-6.445, 7.628, -11.265], [-3.573, 9.043, -11.164], [-1.07, 4.293, -11.206], [0.227, 10.93, -11.13], [2.44, 6.0, -11.084], [-0.036, 6.587, -10.773], [-3.294, 5.396, -10.529], [-5.864, 10.017, -10.258], [-2.087, 10.84, -10.212], [-1.725, 1.854, -9.986], [-2.147, 13.819, -9.542], [1.362, 7.711, -9.157], [-4.381, 14.131, -8.669], [0.025, 10.097, -8.622], [-3.909, 10.053, -8.63], [0.252, 2.014, -8.539], [-0.603, 5.904, -8.452], [-4.086, 5.992, -8.311], [-4.042, 12.136, -7.188], [-8.024, 8.028, -7.136], [0.075, 4.008, -7.113], [-0.052, 7.955, -7.096], [-3.983, 8.104, -7.08], [0.069, 11.969, -7.002], [-2.028, 12.037, -5.695], [-6.016, 8.029, -5.681], [2.046, 4.014, -5.672], [2.005, 8.041, -5.684], [-1.931, 3.995, -5.636], [-2.007, 8.048, -5.651], [-2.007, 10.037, -4.256], [-6.022, 6.022, -4.256], [-6.022, 10.037, -4.256], [2.007, 6.022, -4.256], [2.007, 10.037, -4.256], [-2.007, 6.022, -4.256], [0.0, 10.037, -2.844], [-4.015, 6.022, -2.844], [-4.015, 10.037, -2.844], [-4.015, 14.051, -2.844], [0.0, 2.007, -2.844], [0.0, 6.022, -2.844], [0.0, 12.044, -1.422], [-4.015, 8.029, -1.422], [-4.015, 12.044, -1.422], [0.0, 0.0, -1.422], [0.0, 4.015, -1.422], [0.0, 8.029, -1.422], [-2.007, 12.044, 0.0], [-6.022, 8.029, 0.0], [2.007, 4.015, 0.0], [2.007, 8.029, 0.0], [-2.007, 4.015, 0.0], [-2.007, 8.029, 0.0], [-2.007, 10.037, 1.411], [-6.022, 6.022, 1.411], [-6.022, 10.037, 1.411], [2.007, 6.022, 1.411], [2.007, 10.037, 1.411], [-2.007, 6.022, 1.411], [0.0, 10.037, 2.822], [-4.015, 6.022, 2.822], [-4.015, 10.037, 2.822], [-4.015, 14.051, 2.822], [0.0, 2.007, 2.822], [0.0, 6.022, 2.822], [0.0, 12.044, 4.245], [-4.015, 8.029, 4.245], [-4.015, 12.044, 4.245], [0.0, 0.0, 4.245], [0.0, 4.015, 4.245], [0.0, 8.029, 4.245], [-2.029, 12.09, 5.617], [-6.038, 8.039, 5.696], [1.999, 4.063, 5.733], [2.017, 7.898, 5.693], [-1.98, 4.006, 5.645], [-2.016, 8.053, 5.629], [-1.959, 1.928, 6.963], [-2.158, 10.099, 6.988], [-1.92, 6.049, 7.033], [-5.952, 10.064, 7.114], [-2.144, 14.035, 7.108], [1.974, 5.991, 7.347], [-0.048, 10.094, 8.137], [-4.024, 6.214, 8.268], [0.004, 1.832, 8.482], [-3.983, 10.236, 8.61], [-0.144, 6.092, 8.718], [-3.981, 13.794, 8.782], [-3.339, 4.071, 9.218], [-0.78, 3.86, 9.708], [-7.294, 7.881, 9.805], [-3.672, 8.157, 9.856], [-0.215, 9.556, 10.488], [-3.814, 11.924, 10.623], [-1.076, 7.257, 10.895], [-4.093, 5.852, 10.904], [1.152, 2.438, 10.964], [2.253, 8.962, 10.953], [-4.705, 14.528, 11.603], [-2.852, 3.412, 11.61], [-2.464, 9.627, 11.62], [-5.546, 8.112, 11.637], [0.187, 4.966, 11.73], [-1.475, 12.003, 11.861], [1.058, 7.216, 12.117], [-4.764, 10.377, 12.176], [-2.156, 5.64, 12.28], [0.196, 0.681, 12.299], [-3.87, 12.818, 12.971], [-4.703, 6.466, 13.147], [-1.502, 8.122, 13.138], [0.955, 3.331, 13.195], [1.772, 9.776, 13.177], [-0.627, 10.486, 13.865], [1.822, 5.681, 13.928], [-3.904, 8.826, 13.946], [-7.043, 7.214, 13.964], [-1.43, 4.047, 13.98], [-1.886, 12.835, 14.556], [-0.215, 1.633, 14.62], [-2.65, 6.445, 14.614], [-5.039, 11.26, 14.574], [0.586, 8.091, 14.525], [-3.528, 4.125, 15.265], [-5.895, 8.887, 15.332], [-0.23, 5.736, 15.274], [-2.673, 10.527, 15.228], [2.967, 7.312, 15.31], [-0.21, 9.648, 16.21], [-2.626, 14.396, 16.268], [-1.015, 3.219, 16.278], [-3.463, 8.02, 16.264], [2.203, 4.816, 16.235], [2.16, 8.903, 16.915], [-4.272, 5.687, 16.948], [-6.664, 10.488, 16.943], [-1.059, 7.305, 16.89], [-3.5, 12.084, 16.903], [-3.068, 3.282, 17.654], [-5.492, 8.063, 17.705], [0.164, 4.89, 17.637], [-2.277, 9.697, 17.624], [-4.659, 14.518, 17.672], [-1.461, 12.05, 18.31], [0.177, 0.801, 18.378], [-2.204, 5.624, 18.352], [-4.635, 10.398, 18.363], [0.981, 7.222, 18.291], [1.793, 9.755, 19.286], [-4.661, 6.477, 19.357], [0.946, 3.293, 19.293], [-1.466, 8.135, 19.246], [-3.899, 12.913, 19.271], [-0.644, 10.476, 19.95], [-7.046, 7.266, 20.061], [-1.4, 4.072, 20.024], [-3.893, 8.825, 20.076], [1.754, 5.624, 19.958]]}}], "notes_on_the_results": {"notes": ["in 1 of its 4 cells the two crystals have mixed, so the interface isn't abrupt: the barrier there is that of the mixed layer found, and not of the contact's own crystal and face, and the interface energy includes the heat of that reaction, as far as this thin cell and short search let it go", "the search could add or remove atoms at the chemical potentials given, as if from a reservoir, and the interface energy includes what that gained; had the two crystals been their only source, with pure elements left over or the alloy's proportions shifted, the same cells would give 1.50 J/m², or less if those elements reacted in turn", "along (001) this ordered alloy is a stack of pure planes, and the search tried only three of each face's four endings, so which parent compound's layer meets the contact, and a surplus of up to a plane, may come from that limit or from only a slight preference"]}, "run_times": ["structure search with the learned potential PET-MAD, 5 runs (141 to 200 atoms): 525 to 1,406 s each on 16 vCPUs (AMD EPYC, Intel Xeon).", "r²SCAN relaxation in our DFT code, 4 runs (141 to 200 atoms): 132 to 1,021 s each on 16 vCPUs (AMD EPYC, Intel Xeon).", "r²SCAN single point in our DFT code (200 atoms): 559 s on 60 vCPUs (AMD EPYC).", "r²SCAN single point in our DFT code, 2 runs (180 to 198 atoms): 250 to 295 s each on 60 vCPUs (AMD EPYC).", "r²SCAN single point in our DFT code (141 atoms): 290 s on 16 vCPUs (AMD EPYC)."]}